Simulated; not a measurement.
{"formula": "MnAmSe3", "space_group": "Cmcm", "property": "orbital make-up of the electronic states", "method": {"name": "r²SCAN, with Löwdin's projections of the states", "program": "our DFT code", "known_error": "In our tests on 61 crystals, our DFT code and VASP agreed within 0.05 eV on a centre and 1 point on a share nine times in ten, but another choice of orbitals often changes a share by 10 to 60% of itself, and typically moves a centre by 0.1 eV, or by 0.3 for an early metal's d and 0.7 for a metal's p."}, "notes": ["Our DFT code projects the states on free atoms' orbitals, made orthogonal by Löwdin's method, and our own script averages over energy, so counts and shares are approximate.", "A shell's centre is the mean energy of the middle 80% of its filled states, over all its element's atoms, and its marks are the means around their 10% and 90% points. Its count includes its share of the bonds, so a formally empty shell has one too.", "Energies are from the Fermi level, and states are counted down to −12 eV, or −17 for Am 6d and Se 4p. A shell may have gaps between its marks, so its centre is a mean and needn't be a level. Weight in a distant band can pull a mark far out, and the centre too.", "In reality the 5f states of Am are much changed by spin–orbit coupling and by correlation, which are left out, so their figures are only a rough guide.", "Densities of states are of both spins, and are converged to about 5%, except beside narrow peaks and in dips. Those at the Fermi level are averaged over about 0.1 eV, so beside a steep edge they take in its tail.", "The rest of the states lies in shells that aren't named, such as most elements' outer s, or in no orbital, as between the atoms. Most metals' empty p shells aren't projected on, so their neighbours' counts and shares take in part of that weight.", "The d shell of Am is wide enough to take in part of the neighbours' states, so its weight in the filled states and at the Fermi level can be too high.", "These states are calculated without spin–orbit coupling, which would split Se 4p.", "The remaining notes are on the crystal's structure and ground state.", "Nearly all the compounds of Am from which the hull is built are copies of like elements' compounds, so a missing competing phase is likelier than usual.", "A partly filled 5f shell has several states in r²SCAN, and a calculation can end in one that is up to 0.1 eV per atom above the lowest, with another gap and another ranking of the magnetic orders. In our tests against measurement, r²SCAN bound trivalent americium too weakly, by about 0.8 eV for each Am atom, and tetravalent by 0.4. So it can make americium divalent where it really isn't.", "The ground state's moments on americium are the spins alone, without the orbital moments that spin–orbit coupling brings. In trivalent americium, the usual kind, the orbital moment cancels the spin, so americium may really have no moment.", "r²SCAN puts the filled 5f levels of americium too high and the empty ones too low, which can close a gap, and then makes its magnetic order unreliable.", "Without a U, r²SCAN can turn an insulating sulfide or selenide with moments into a metal, as r²SCAN did GaV₄S₈ in our tests, though most such metals had no gap in HSE06 either.", "r²SCAN can give a metal moments that are too large, or that the real one lacks, and can choose the wrong order."], "values": {"filled_shells": {"Mn 3d": {"electrons_per_atom": 5.3, "centre_eV": -3.46, "lower_mark_eV": -4.6, "upper_mark_eV": -1.7}, "Am 6d": {"electrons_per_atom": 2.0, "centre_eV": null, "lower_mark_eV": null, "upper_mark_eV": -1.0}, "Am 5f": {"electrons_per_atom": 6.5, "centre_eV": -0.59, "lower_mark_eV": -1.4, "upper_mark_eV": -0.2}, "Se 4p": {"electrons_per_atom": 4.5, "centre_eV": -2.82, "lower_mark_eV": -4.9, "upper_mark_eV": -1.0}}, "states_at_the_fermi_level_per_eV_per_atom": 0.73, "mean_states_per_eV_per_atom_in_ranges_from_the_fermi_level": {"−1.5 to 0 eV": 1.29, "−0.3 to 0 eV": 0.97, "0 to 0.3 eV": 0.5, "0 to 1.5 eV": 0.31}, "shares_at_the_fermi_level_percent": {"Am 5f": 54, "Se 4p": 32, "Am 6d": 5, "Mn 3d": 5, "the rest": 3}, "states_at_the_fermi_level_per_eV_per_atom_of_its_element": {"Mn 3d": 0.2, "Am 6d": 0.2, "Am 5f": 1.98, "Se 4p": 0.39}}, "structure": {"cell": {"a": 3.913, "b": 11.894, "c": 9.621}, "sites": [["Mn", "4a", 0, 0, 0], ["Am", "4c", 0, 0.2425, 0.25], ["Se", "4c", 0, 0.9294, 0.25], ["Se", "8f", 0, 0.3587, 0.5433]], "relaxed_in": "r²SCAN", "starting_structure": "a guess, made by putting other elements into another crystal's structure, with its cell estimated from like compounds, by learned potentials and a fit to DFT's volumes"}, "ground_state": {"method": "r²SCAN", "program": "our DFT code", "energy_above_hull_meV_per_atom": 30, "magnetic_order": "ferromagnetic"}, "notes_on_the_results": {"notes": ["Part of Am 6d lies far down, among the s bands, which pull its lower mark down to −13.0 eV, and can pull its centre too, which comes out at −4.98 eV, so neither is given as a value.", "Within 1.5 eV of the Fermi level the density of states, per eV and atom and averaged over about 0.1 eV, is highest (2.15) at −0.50 eV. It stays above half of that from −0.88 to −0.23 eV. Within 1.5 eV of the Fermi level it is lowest (0.10) at +1.20 eV."]}, "run_times": {"this_property": ["Our DFT code, r²SCAN single point with density of states (10 atoms, 400 k-points, 2,268-point k-mesh for the density of states, spin-polarised): 2.6 min on 16 vCPUs (Intel Xeon)."]}}